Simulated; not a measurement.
{"formula": "VMnAs", "space_group": "P4/nmm", "property": "phonon spectrum", "method": {"name": "harmonic phonons by finite displacements in r²SCAN", "program": "The DFT code for the forces and phonopy 4.13 for the interpolation, with our own scripts for the force constants and sums", "known_error": "In our tests on crystals that r²SCAN makes magnetic metals, the highest optical frequency at Γ, without any longitudinal shift, was typically 4% from the measured one and at worst 19% (12 crystals), but it gave a stable ferromagnet (hcp Co) a large imaginary mode in two programs."}, "notes": ["The force constants are from frozen waves at 8 distinct wavevectors, on a superlattice that is at least 10 Å across.", "The electrons are smeared by 0.15 eV, which weakens any anomaly that comes from the Fermi surface.", "The sums over the modes are given whether or not the crystal survives to each temperature, and leave out anharmonicity, thermal expansion, the electrons' part and the spins' part.", "The k-points can move a metal's low modes far: in our tests a denser mesh raised one by half in one metal, and made a large imaginary one real in another.", "An instability that the Fermi surface causes between the calculated wavevectors could be missed, as could a weak one to a uniform strain.", "The Debye temperature is that of a Debye spectrum with the same mean frequency, and can lie far from the usual one, which rests on the sound waves.", "The dispersion's lines are in the reciprocal axes of the conventional cell, and run from Γ up to the wave that doubles the primitive cell. A point with * is interpolated, which is least sure for the lowest branches, and can make a real mode imaginary.", "The remaining notes are on the crystal's structure and ground state.", "r²SCAN can give a metal moments that are too large, or that the real one lacks, and can choose the wrong order.", "r²SCAN's large moments on Mn made several metals' volumes over 5% too large in our tests."], "caution": "The crystal's structure or ground state is in some doubt; see the notes after the results.", "structure": {"origin_choice": 2, "cell": {"a": 3.723, "c": 6.461}, "sites": [["V", "2a", 0.75, 0.25, 0], ["Mn", "2c", 0.25, 0.25, 0.3411], ["As", "2c", 0.25, 0.25, 0.7308]], "relaxed_in": "r²SCAN", "starting_structure": "a measured one from the Crystallography Open Database"}, "values": {"has_imaginary_modes": false, "highest_frequency_cm-1": 328, "optical_frequencies_at_gamma_cm-1": [106, 106, 152, 152, 174, 190, 190, 228, 239, 239, 242, 314, 314, 316, 320], "frequencies_at_zone_boundary_cm-1": {"Z": [52, 52, 97, 97, 144, 158, 158, 158, 174, 183, 183, 239, 239, 249, 312, 312, 322, 328], "A": [98, 98, 117, 117, 131, 131, 143, 143, 188, 188, 219, 219, 225, 225, 312, 312, 321, 321], "M": [102, 102, 112, 112, 134, 134, 158, 158, 186, 186, 210, 210, 226, 226, 317, 317, 318, 318], "R": [106, 106, 143, 143, 147, 147, 150, 150, 181, 181, 206, 206, 266, 266, 290, 290, 322, 322], "X": [121, 121, 138, 138, 150, 150, 152, 152, 171, 171, 192, 192, 275, 275, 291, 291, 313, 313]}, "dispersion_cm-1": {"(ζ, 0, 0)": {"ζ = 0": [0, 0, 0, 106, 106, 152, 152, 174, 190, 190, 228, 239, 239, 242, 314, 314, 316, 320], "ζ = 1/8*": [34, 44, 48, 110, 112, 149, 156, 172, 186, 187, 226, 228, 241, 252, 308, 313, 316, 318], "ζ = 1/4*": [68, 83, 94, 122, 127, 142, 162, 168, 176, 181, 215, 220, 251, 261, 297, 311, 315, 315], "ζ = 3/8*": [99, 114, 130, 136, 137, 142, 160, 161, 165, 176, 201, 206, 268, 270, 284, 305, 313, 314], "ζ = 1/2": [121, 121, 138, 138, 150, 150, 152, 152, 171, 171, 192, 192, 275, 275, 291, 291, 313, 313]}, "(ζ, ζ, 0)": {"ζ = 0": [0, 0, 0, 106, 106, 152, 152, 174, 190, 190, 228, 239, 239, 242, 314, 314, 316, 320], "ζ = 1/8*": [15, 49, 89, 106, 125, 150, 156, 170, 175, 194, 225, 226, 233, 262, 306, 309, 317, 317], "ζ = 1/4": [39, 100, 107, 142, 145, 146, 156, 161, 165, 201, 217, 218, 219, 272, 292, 307, 313, 316], "ζ = 3/8*": [77, 109, 112, 126, 140, 143, 158, 178, 180, 197, 203, 212, 219, 229, 312, 312, 315, 317], "ζ = 1/2": [102, 102, 112, 112, 134, 134, 158, 158, 186, 186, 210, 210, 226, 226, 317, 317, 318, 318]}, "(0, 0, ζ)": {"ζ = 0": [0, 0, 0, 106, 106, 152, 152, 174, 190, 190, 228, 239, 239, 242, 314, 314, 316, 320], "ζ = 1/8*": [18, 18, 41, 105, 105, 153, 153, 173, 189, 189, 222, 239, 239, 243, 313, 313, 319, 321], "ζ = 1/4*": [35, 35, 81, 102, 102, 155, 155, 172, 187, 187, 206, 239, 239, 246, 313, 313, 321, 323], "ζ = 3/8*": [47, 47, 99, 99, 118, 157, 157, 169, 184, 184, 185, 239, 239, 248, 312, 312, 322, 327], "ζ = 1/2": [52, 52, 97, 97, 144, 158, 158, 158, 174, 183, 183, 239, 239, 249, 312, 312, 322, 328]}}, "density_of_states": {"bin_width_cm-1": 20, "percent_of_modes": [0, 0, 1, 2, 3, 10, 10, 12, 9, 9, 8, 6, 3, 3, 3, 16, 3]}, "mean_frequency_cm-1": 197, "mean_frequency_by_element_cm-1": {"V": 246, "Mn": 156, "As": 188}, "debye_temperature_of_the_mean_frequency_K": 377, "widest_gap_cm-1": 0, "zero_point_energy_meV_per_atom": 36.6, "vibrational_free_energy_meV_per_atom": {"50 K": 36, "100 K": 34, "200 K": 18, "298 K": -7, "600 K": -128, "1000 K": -347}, "vibrational_entropy_J_per_K_mol_atoms": {"50 K": 2.0, "100 K": 8.4, "200 K": 20.6, "298 K": 29.4, "600 K": 46.1, "1000 K": 58.7}, "isochoric_heat_capacity_J_per_K_mol_atoms": {"50 K": 5.0, "100 K": 13.7, "200 K": 20.9, "298 K": 22.9, "600 K": 24.4, "1000 K": 24.8}, "isochoric_specific_heat_at_298_K_J_per_g_K": 0.381, "mean_on_site_force_constant_N_per_m": {"V": 201, "Mn": 85, "As": 179}, "rms_displacement_along_one_axis_at_298_K_Å": {"V": 0.076, "Mn": 0.091, "As": 0.076}, "rms_displacement_along_one_axis_at_0_K_Å": {"V": 0.041, "Mn": 0.047, "As": 0.038}, "rms_displacement_by_axis_at_298_K_Å": {"V": {"c": 0.061, "perpendicular to c": 0.082}, "Mn": {"c": 0.075, "perpendicular to c": 0.098}, "As": {"c": 0.065, "perpendicular to c": 0.08}}}, "ground_state": {"method": "r²SCAN", "program": "dft", "energy_above_hull_meV_per_atom": 0, "magnetic_order": "antiferromagnetic"}, "notes_on_the_results": {"notes": ["The zone's boundary is listed only where a wave doubles the cell. The softest mode there has 40% of its kinetic energy on As, 31% on Mn and 28% on V, and moves the atoms mostly perpendicular to c.", "The spectrum has no gap wider than 6 cm⁻¹.", "The forces are those of its calculated antiferromagnetic order at 0 K.", "The remaining notes are on the crystal's structure and ground state.", "Learned potentials relaxed some other structures of this formula and put them higher, and DFT didn't calculate them, so one may still be lower."]}, "run_times": {"this_property": ["r²SCAN single point (6 atoms, 1,024 k-points, spin-polarised): 48 s on 4 vCPUs (AMD EPYC).", "r²SCAN single point, 25 runs (spin-polarised): from 74 s (6 atoms, 1,024 k-points) to 10 min (24 atoms, 256 k-points) on 16 vCPUs (AMD EPYC), summing to 95 min.", "phonopy, phonon spectrum and thermal properties from given force constants (6 atoms): 1 s on 4 vCPUs (Intel Xeon).", "phonopy, phonon density of states from given force constants (6 atoms): 1 s on 4 vCPUs (Intel Xeon).", "phonopy, phonon dispersion from given force constants (6 atoms): 1 s on 4 vCPUs (Intel Xeon).", "Together these used 25 vCPU-hours."]}}